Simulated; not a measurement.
{"material": "amorphous Ti₃₈Zr₃₃Nb₂₉ oxide", "nominal_atomic_percent": {"Nb": 9.22, "O": 68.2, "Ti": 12.08, "Zr": 10.49}, "how_its_cells_were_made": "The learned potential PET-MAD-S 1.6 cooled 6 melts of about 100 atoms (starting temperature 3500 to 4200 K) at 78 to 93 K/ps, with its pressure corrected to DFT's, to 45% of their starting temperature, and then to 300 K in a few ps. VASP, in r²SCAN+rVV10 without spin, then relaxed each glass's atoms and volume at 0 K. Springs kept the hot anions from pairing. So fast a quench leaves more disorder than a real glass has, and the composition may really crystallise or unmix.", "cell": "Number 3 of 6. One cell's values scatter about the glass's.", "atoms_in_the_cell": {"Nb": 10, "O": 69, "Ti": 12, "Zr": 10}, "structure": {"method": "A learned potential's quench, last relaxed in r²SCAN+rVV10 by our DFT code.", "cubic_cell_side_angstrom": 10.964, "positions_angstrom": {"Nb": [[8.8, 7.91, 4.13], [1.24, 2.0, 0.35], [6.65, 1.9, 8.07], [9.57, 1.75, 2.27], [4.22, 7.36, 1.88], [3.06, 0.9, 8.93], [3.36, 7.76, 5.52], [5.3, 2.05, 4.56], [5.59, 4.64, 10.36], [0.6, 9.55, 8.8]], "O": [[6.65, 6.25, 8.76], [9.65, 2.83, 4.11], [3.29, 5.46, 2.36], [6.85, 5.22, 6.42], [10.13, 6.69, 4.69], [8.9, 9.36, 5.43], [9.88, 10.76, 8.92], [3.85, 9.2, 1.18], [2.14, 8.79, 9.91], [5.99, 8.36, 1.31], [1.1, 5.6, 10.23], [10.41, 9.09, 3.47], [10.43, 8.69, 10.23], [1.58, 7.5, 5.6], [3.58, 7.17, 7.51], [2.34, 3.67, 4.51], [7.75, 2.24, 1.54], [3.72, 9.55, 5.82], [4.69, 6.32, 5.42], [1.83, 3.71, 1.05], [9.59, 3.88, 1.72], [3.91, 10.65, 10.1], [7.21, 7.56, 4.94], [9.49, 6.49, 7.95], [0.43, 2.53, 6.65], [1.07, 10.92, 5.03], [10.26, 2.15, 0.01], [4.05, 5.29, 9.31], [5.69, 6.42, 2.8], [1.43, 5.14, 7.17], [2.75, 6.93, 0.58], [2.34, 2.45, 9.69], [9.76, 4.64, 6.04], [3.64, 1.13, 4.78], [5.33, 6.21, 0.41], [9.31, 4.65, 9.73], [9.47, 0.68, 6.12], [2.91, 1.59, 7.11], [2.09, 10.43, 7.8], [7.85, 1.99, 9.97], [0.79, 7.42, 8.43], [10.74, 6.8, 1.08], [3.55, 7.87, 3.55], [8.42, 8.18, 2.26], [9.21, 0.42, 3.49], [5.37, 8.49, 9.58], [8.43, 2.87, 7.39], [4.19, 3.96, 6.78], [4.3, 2.71, 2.72], [9.39, 10.88, 0.9], [0.43, 1.76, 2.23], [6.16, 1.76, 6.25], [6.12, 3.72, 4.21], [5.73, 0.46, 0.78], [1.26, 0.2, 10.06], [8.19, 5.8, 3.18], [4.96, 1.49, 8.71], [7.58, 0.29, 8.14], [2.51, 0.9, 1.13], [6.2, 1.04, 3.38], [10.67, 9.25, 7.16], [1.08, 9.47, 1.48], [7.34, 4.73, 0.41], [5.13, 3.16, 0.31], [6.44, 3.84, 8.72], [7.9, 8.73, 7.84], [8.28, 7.24, 10.62], [0.79, 5.13, 2.89], [7.35, 9.84, 10.37]], "Ti": [[1.39, 5.73, 1.18], [8.76, 3.45, 0.05], [5.44, 9.68, 0.04], [7.12, 8.02, 9.28], [2.38, 10.09, 0.45], [5.88, 1.92, 1.64], [8.93, 10.16, 7.27], [9.77, 2.6, 6.07], [10.27, 10.5, 4.69], [2.82, 3.8, 2.77], [2.62, 0.1, 5.89], [8.56, 0.26, 10.19]], "Zr": [[2.59, 6.87, 9.36], [8.24, 4.88, 7.79], [5.01, 5.6, 7.4], [0.08, 6.43, 6.6], [2.28, 3.48, 6.45], [10.27, 6.61, 9.91], [6.43, 5.67, 4.48], [9.96, 4.78, 3.6], [10.16, 8.96, 1.34], [7.25, 6.63, 1.38]]}}, "density": {"method": "The volume that VASP's r²SCAN+rVV10 gave after the learned potential's quench.", "known_error": "It was 4% from the measured density (root mean square) in 45 oxide glasses and dense films.", "g_per_cm3": 4.43}, "thermal_conductivity": {"method": "Calculated by the harmonic theory of Allen and Feldman, in r²SCAN+rVV10 without spin, by our plane-wave PAW DFT code. That relaxed the cell's atoms again at its volume, to 0.003 eV/Å, and found its force constants by perturbation theory, at 500 eV and Γ. They were interpolated to 4×4×4 wavevectors, with the long-ranged forces of the Born charges. A mode's diffusivity sums its couplings to the others by the heat flux, and we gave that sum's delta function a Gaussian's standard deviation of 1.2 meV, which is four spacings of the lower half of the modes. The modes have Bose–Einstein statistics, and the structure is frozen at every temperature. Anharmonicity, the long free paths of sound waves, any electrons' heat and a film's interfaces are left out.", "known_error": "It usually reads low, and it failed its check on films. For about 55 bulk oxide glasses at room temperature, it gave a median 0.8 of the measured value, and 0.65 to 1.1 for eight in ten. About a quarter of those were measured as diffusivities, which we multiplied by our own heat capacities. For 19 oxide and nitride films the median was 0.8 too, but that range was 0.5 to 1.6, and it predicted the changes between one laboratory's films no better than assuming none. In–Zn and In–Ga–Zn oxides read 0.45 to 0.75, and no oxide of Hf or Zr could be checked. Other temperatures are nearly unchecked, and the cold values can be much lower still, as Si₃N₄'s was at 100 K.", "cautions": ["Some of these results are doubtful; see the notes after them."], "at_300_k_w_per_m_k": 0.988, "along_x_y_and_z_at_300_k_w_per_m_k": [0.932, 0.99, 1.04], "by_temperature_w_per_m_k": {"100 K": 0.476, "150 K": 0.676, "200 K": 0.817, "250 K": 0.917, "300 K": 0.988, "400 K": 1.08, "500 K": 1.13, "600 K": 1.16}, "notes_on_the_results": {"cautions": ["In this cell, some interpolated modes away from Γ are imaginary, and are left out."]}}, "dielectric_response": {"method": "Perturbation theory in r²SCAN+rVV10 by our DFT code, on a shifted 2×2×2 mesh, with the ions' part from the harmonic modes at Γ. One soft mode can dominate that part in a cell.", "known_error": "These weren't themselves checked against measurements. In 356 oxide cells both constants were a median 2% above those of a method in VASP, whose static constant erred by about 25% against measured oxides. That one was 1.6 to 1.8 times too high for five of nine films with much La or Zr, and only 0.4 to 0.6 of the four highest measured constants, those of Nb₂O₅, SrTa₂O₆, LaLuO₃ and a bismuth borate.", "electronic_dielectric_constant": 4.86, "static_dielectric_constant": 26.3, "mean_born_charges_e": {"Nb": 6.29, "O": -2.6, "Ti": 5.24, "Zr": 5.38}}, "run_times": ["r²SCAN+rVV10 relaxation, perturbation theory with a field and Allen–Feldman sums in our DFT code (101 atoms): 609 s on 16 vCPUs (AMD EPYC)."]}